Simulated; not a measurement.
{"formula": "LiAg5Br6", "space_group": "P3m1", "property": "band gap", "method": {"name": "HSE06, without phonons or spin–orbit coupling, but for the values that name the coupling", "program": "dft", "known_error": "In our tests on 80 compounds of Cu or Ag, HSE06 missed the measured gap by 0.35 eV on average, and was usually too narrow."}, "values": {"band_gap_eV": 2.26, "gap_type": "direct", "valence_top_at": "Γ", "conduction_bottom_at": "Γ", "least_direct_gap_eV": 2.26, "band_gap_with_spin_orbit_eV": 2.24}, "structure": {"cell": {"a": 4.354, "c": 19.787}, "sites": [["Li", "1a", 0, 0, 0], ["Ag", "1a", 0, 0, 0.3428], ["Ag", "1b", "1/3", "2/3", 0.1064], ["Ag", "1b", "1/3", "2/3", 0.4291], ["Ag", "1b", "1/3", "2/3", 0.765], ["Ag", "1c", "2/3", "1/3", 0.6787], ["Br", "1a", 0, 0, 0.1422], ["Br", "1a", 0, 0, 0.4827], ["Br", "1b", "1/3", "2/3", 0.2892], ["Br", "1b", "1/3", "2/3", 0.6253], ["Br", "1b", "1/3", "2/3", 0.9684], ["Br", "1c", "2/3", "1/3", 0.8187]], "relaxed_in": "r²SCAN+rVV10", "starting_structure": "a calculated one, made by putting other elements into a structure from the Materials Project or the Crystallography Open Database and relaxing it with the learned potential PET-OMat"}, "ground_state": {"method": "r²SCAN+rVV10", "program": "dft", "energy_above_hull_meV_per_atom": 79, "band_gap_eV": 1.35, "magnetic_order": "none"}, "notes_on_the_results": {"notes": ["The gap with spin–orbit coupling is HSE06's, less the 0.02 eV that the coupling takes from the gap in r²SCAN on this structure.", "The remaining notes are on the crystal's structure and ground state.", "Started from a learned potential's guess instead, DFT relaxes the crystal into another form, with space group P3m1 and 28.81 Å³ per atom, which is 11 meV per atom lower, and which the energy above the hull doesn't count."]}, "run_times": {"this_property": ["HSE06 single point (12 atoms, 72 k-points): 38 s on 16 vCPUs (Intel Xeon).", "r²SCAN single point, 2 runs (12 atoms): 12 s (36 k-points) and 22 s (144 k-points) on 4 vCPUs (Intel Xeon).", "r²SCAN single point with band energies, 2 runs (12 atoms, 36 k-points): 19 s (bands at 8 k-points) and 44 s (bands at 50 k-points) on 4 vCPUs (Intel Xeon).", "r²SCAN+SOC single point with band energies (12 atoms, 36 k-points, with a search for the band edges over many further k-points): 19 s on 16 vCPUs (AMD EPYC).", "Together these used 22 vCPU-minutes.", "Of these, the runs added for a study of the band edges with spin–orbit coupling (methods run: r²SCAN, r²SCAN+SOC) used 12 vCPU-minutes.", "A calculation may also rest on runs that weren't added for it."]}}